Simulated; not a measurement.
{"material": "GaN with Be on 8.33% of the cation sites and Si on 8.33% of the cation sites, stress-free", "series": ["GaN with 4 X on cation sites and 4 Si on cation sites, in a cell of 48 formula units, stress-free: the element X changes", "GaN with 4 Be on cation sites and 4 X on cation sites, in a cell of 48 formula units, stress-free: the element X changes", "GaN with n Be on cation sites and n Si on cation sites, in a cell of 48 formula units, stress-free: the number n changes"], "method": "Plane-wave PAW DFT in our DFT code, with static nuclei, in a neutral periodic cell of 48 formula units, Ga40Be4Si4N48. Structures were searched with the learned potential PET-MAD, which also proposed the steps, and relaxed on r²SCAN+rVV10's forces at the k-point (¼, ¼, ¼). Values in r²SCAN, PBEsol and LDA are each relaxed again in that functional, on its own lattice, and HSE06's are single points on the r²SCAN+rVV10 structures. Energies, gaps and charges are taken on four k-points that include Γ, after a search for lower electronic states, which also tries spin in the main method, and in the others if the gap is narrow. A gap is between the last filled and the first empty level there, a defect's included. The smooth cutoff is centred at 570 eV, or 510 eV in HSE06. The cell's size and c/a are free, and it keeps its hexagonal shape. The cations are in one fixed quasi-random arrangement. Coordinations are Hoppe's effective ones, with their weighted bond lengths. The dopants' and vacancies' sites aren't searched again in the reversed state, so it can differ in energy. Uniform reversal is a climbing elastic band on which the columns of atoms along c are held in step. The atoms are otherwise free. A barrier is its top over the starting state. That top wasn't tested for a second unstable direction, so a lower way may lie beside it. The polarisation is half the charge that a reversal moves along c, by Berry phases. Those phases, and the images' and the reversed state's energies, are at (¼, ¼, ¼). The steepest slope is the field along c at which the band's own path would run downhill throughout. Nothing is relaxed in a field, so it only estimates the intrinsic coercive field. Real films switch by nuclei and moving walls, at lower fields. The free path holds no atoms, and its barrier depends on the cell's size. It was searched with PET-MAD, on which its way between the saddles rests. The other methods have only the saddle that is highest in the main one.", "known_errors": ["The checks against measurements give mean differences, for r²SCAN+rVV10 unless another method is named. Our marks were set beforehand. A value's is in brackets, and changes between compositions or stresses have to be within 50% of their size, with 80% going the right way.", "The polarisation, against the remanent one of AlScN, AlBN, AlYN, AlGdN, GaScN and ZnMgO films: 7% off on 15 values (mark 10%); the changes are 37% off; 6 of 6 go the right way. This met our marks.", "The steepest slope of a uniform reversal's energy against its polarisation, in stress-free cells, against alloy films' coercive fields: 4.0 times as large on 9 values (mark 50%). This missed our marks. In clamped AlScN it's 6 times. Films switch by nuclei and moving walls.", "That slope's relative changes, against those of coercive fields: the changes are 39% off; 12 of 14 go the right way. This met our marks.", "Barriers have no measured values. Other dopants weren't checked, nor the effects of vacancies.", "VASP's r²SCAN+rVV10 differs by 1% on 6 barriers (of 228 meV per formula unit on average).", "In undoped crystals, on 24 barriers (of 409 meV per formula unit on average), the differences from the RPA are 3% for r²SCAN+rVV10, 4% for r²SCAN, 8% for PBEsol, 4% for LDA and 2% for HSE06.", "The free path is searched twice, the second time harder, and the lower sound one is kept. ", "Our DFT code warns that the Berry phases' mesh is coarse, but 2×2×4 k-points changed 7 polarisations by 0.2% at most.", "Another quasi-random arrangement of the dopants changed 12 uniform barriers by 4% on average, and 19 meV per formula unit at most."], "starting_state": {"r²SCAN+rVV10": {"a_A": 3.129, "c_A": 5.098, "c_over_a": 1.629, "mean_u": 0.3773, "least_and_most_buckling_of_a_column_A": [0.54, 0.74], "volume_per_cation_site_A3": 21.61, "by_element": {"Ga": {"coordination": 3.9, "bond_A": 1.936, "bader_charge_e": 1.67}, "Be": {"coordination": 3.9, "bond_A": 1.802, "bader_charge_e": 1.73}, "Si": {"coordination": 4.0, "bond_A": 1.776, "bader_charge_e": 3.14}, "N": {"coordination": 3.8, "bond_A": 1.902, "bader_charge_e": -1.79}}}, "gap_eV": {"r²SCAN+rVV10": 2.44, "HSE06": 3.33}}, "uniform_reversal": {"by the layered hexagonal structure": {"motion": "Each buckled layer flattens, and buckles the other way.", "barrier_meV_per_formula_unit": {"r²SCAN+rVV10": 459.2, "r²SCAN": 463.3, "PBEsol": 433.5, "LDA": 449.8, "HSE06": 457.7}, "polarisation_uC_per_cm2": {"r²SCAN+rVV10": 137.8, "r²SCAN": 137.1, "PBEsol": 137.5, "LDA": 140.3}, "steepest_slope_as_a_field_there_and_back_MV_per_cm": {"r²SCAN+rVV10": [37.7, 37.5], "r²SCAN": [37.5, 37.2], "PBEsol": [36.3, 36.0], "LDA": [38.0, 37.6]}, "reversed_state's_energy_meV_per_formula_unit": {"r²SCAN+rVV10": -2.0, "r²SCAN": -2.0, "PBEsol": -1.7, "LDA": -1.8}, "r²SCAN+rVV10": {"anions'_mean_travel_against_the_cations_A": 1.249, "effective_charge_of_an_anion_over_that_travel_e": -2.98, "images": {"charge_switched_uC_per_cm2": [0.0, 6.8, 19.3, 38.8, 65.0, 98.3, 136.8, 177.4, 212.2, 238.7, 257.2, 269.1, 275.5], "energy_meV_per_formula_unit": [0.0, 22.6, 84.4, 182.5, 304.8, 414.9, 459.9, 411.1, 294.2, 170.8, 78.4, 19.7, -2.0], "largest_force_left_eV_per_A": 0.06}}, "top": {"r²SCAN+rVV10": {"a_A": 3.236, "c_A": 4.704, "c_over_a": 1.454, "mean_u": 0.4995, "least_and_most_buckling_of_a_column_A": [-0.01, 0.04], "volume_per_cation_site_A3": 21.33, "by_element": {"Ga": {"coordination": 3.5, "bond_A": 1.928, "bader_charge_e": 1.7}, "Be": {"coordination": 3.0, "bond_A": 1.719, "bader_charge_e": 1.74}, "Si": {"coordination": 3.7, "bond_A": 1.793, "bader_charge_e": 3.13}, "N": {"coordination": 3.3, "bond_A": 1.884, "bader_charge_e": -1.82}}}, "gap_eV": {"r²SCAN+rVV10": 2.05, "HSE06": 2.88}}}}, "lowest_free_path_found": {"search": "PET-MAD relaxed 10 paths, towards 1 reversed state. The one that was kept, by its r²SCAN+rVV10 top, began as the route by the layered hexagonal structure, taken by single columns. It has 16 high summits in PET-MAD, of which r²SCAN+rVV10 refined 1.", "barrier_meV_per_formula_unit": {"r²SCAN+rVV10": 104.9, "r²SCAN": 99.1, "PBEsol": 99.7, "LDA": 106.8, "HSE06": 95.9}, "r²SCAN+rVV10": {"barrier_eV_per_cell": 5.04, "barrier_over_the_lowest_uniform_one": 0.23, "columns_at_the_top": {"under a fifth of the way": 10, "on their way": 1, "over four fifths of the way": 13}}, "top": {"r²SCAN+rVV10": {"a_A": 3.14, "c_A": 5.184, "c_over_a": 1.651, "mean_u": 0.5185, "least_and_most_buckling_of_a_column_A": [-0.74, 0.73], "volume_per_cation_site_A3": 22.13, "by_element": {"Ga": {"coordination": 3.9, "bond_A": 1.932, "bader_charge_e": 1.67}, "Be": {"coordination": 3.9, "bond_A": 1.801, "bader_charge_e": 1.73}, "Si": {"coordination": 4.0, "bond_A": 1.769, "bader_charge_e": 3.15}, "N": {"coordination": 3.8, "bond_A": 1.898, "bader_charge_e": -1.8}}}, "gap_eV": {"r²SCAN+rVV10": 2.46, "HSE06": 3.33}}}, "changes": {"from": "GaN, stress-free", "the barrier to uniform reversal by the layered hexagonal structure, in meV per formula unit": {"r²SCAN+rVV10": -31.0, "r²SCAN": -32.1, "PBEsol": -34.6, "LDA": -37.2, "HSE06": -32.0, "methods_agree_on_the_sign": "yes"}, "the barrier on the lowest free path found, in meV per formula unit": {"r²SCAN+rVV10": -21.3, "r²SCAN": -20.9, "PBEsol": -18.8, "LDA": -19.8, "HSE06": -20.5, "methods_agree_on_the_sign": "yes"}, "the polarisation that reverses by the layered hexagonal structure, in μC/cm²": {"r²SCAN+rVV10": 3.6, "r²SCAN": 3.6, "PBEsol": 3.8, "LDA": 3.7, "methods_agree_on_the_sign": "yes"}}, "r²SCAN+rVV10_structure_at_the_top_by_the_layered_hexagonal_structure": {"cell_A": [[9.707, 0.0, 0.0], [0.0, 11.209, 0.0], [0.0, 0.0, 9.409]], "fractional_positions": {"Ga": "0.9972 0.9973 0.9709; 0.1689 0.2503 0.9673; 0.9997 0.1684 0.2213; 0.1693 0.4193 0.2135; 0.0056 0.9970 0.4689; 0.1737 0.2480 0.4703; 0.0013 0.1649 0.7182; 0.1713 0.4184 0.7209; 0.9978 0.5008 0.9646; 0.1707 0.7486 0.9607; 0.0005 0.6659 0.2210; 0.1716 0.9140 0.2237; 0.0044 0.5005 0.4716; 0.1757 0.7508 0.4787; 0.0032 0.6691 0.7178; 0.1734 0.9148 0.7160; 0.3390 0.9995 0.9699; 0.5016 0.2489 0.9653; 0.3358 0.1628 0.2263; 0.4962 0.4210 0.2156; 0.4947 0.2527 0.4734; 0.3379 0.1667 0.7132; 0.3395 0.5048 0.9381; 0.5002 0.7546 0.9612; 0.5003 0.9135 0.2202; 0.4939 0.7517 0.4788; 0.4979 0.9161 0.7190; 0.8287 0.2450 0.9692; 0.6636 0.1667 0.2170; 0.6592 0.0003 0.4697; 0.8318 0.2494 0.4706; 0.6592 0.1680 0.7218; 0.8286 0.4159 0.7175; 0.6651 0.4993 0.9598; 0.8291 0.7554 0.9692; 0.8280 0.9173 0.2170; 0.6602 0.4992 0.4777; 0.8324 0.7513 0.4714; 0.6593 0.6638 0.7195; 0.8278 0.9200 0.7233", "Be": "0.3346 0.9973 0.4700; 0.4998 0.4168 0.7255; 0.3363 0.6658 0.7225; 0.6651 0.9988 0.9697", "Si": "0.3353 0.6612 0.2202; 0.3376 0.5034 0.4933; 0.8316 0.4188 0.2210; 0.6650 0.6630 0.2208", "N": "0.0003 0.9971 0.2203; 0.1690 0.2534 0.2275; 0.0003 0.1679 0.4639; 0.1828 0.4248 0.4773; 0.0012 0.9971 0.7193; 0.1673 0.2507 0.7101; 0.0009 0.1674 0.9755; 0.1691 0.4207 0.9563; 0.9916 0.4935 0.2215; 0.1794 0.7419 0.2251; 0.0026 0.6689 0.4644; 0.1820 0.9206 0.4714; 0.9958 0.4995 0.7149; 0.1828 0.7398 0.7151; 0.9988 0.6686 0.9745; 0.1647 0.9132 0.9682; 0.3350 0.9973 0.1956; 0.4992 0.2536 0.2224; 0.3355 0.1517 0.4699; 0.4856 0.4252 0.4526; 0.3356 0.0013 0.7435; 0.4981 0.2671 0.7163; 0.3337 0.1701 0.9694; 0.4995 0.4182 0.9798; 0.3292 0.5086 0.2252; 0.5003 0.7339 0.2223; 0.3358 0.6532 0.4421; 0.4819 0.9178 0.4660; 0.3464 0.5093 0.7063; 0.4874 0.7421 0.7190; 0.3365 0.6662 0.9966; 0.5175 0.9199 0.9730; 0.6646 0.0008 0.2443; 0.8303 0.2623 0.2166; 0.6641 0.1726 0.4709; 0.8326 0.4189 0.4443; 0.6621 0.0011 0.6953; 0.8328 0.2509 0.7234; 0.6645 0.1532 0.9678; 0.8312 0.4162 0.9942; 0.6774 0.5052 0.2229; 0.8210 0.7439 0.2174; 0.6638 0.6671 0.4460; 0.8352 0.9160 0.4701; 0.6557 0.4942 0.7157; 0.8282 0.7471 0.7232; 0.6645 0.6648 0.9941; 0.8193 0.9242 0.9699"}}, "run_times": ["one route's r²SCAN+rVV10 relaxations and elastic bands in our DFT code, with starts and steps from PET-MAD (96 atoms): 1,020 s on 8 vCPUs (AMD EPYC 9755).", "a search for paths with PET-MAD, and its r²SCAN+rVV10 saddles in our DFT code, 2 runs (96 atoms): 2,241 to 4,311 s each on 16 vCPUs (Intel Xeon 6975P-C).", "r²SCAN+rVV10 single points in our DFT code, with a search for lower electronic states and Bader charges (96 atoms): 694 s on 8 vCPUs (AMD EPYC 9755).", "the phases, bands and saddle relaxed again in r²SCAN, in our DFT code, with steps from PET-MAD (96 atoms): 771 s on 8 vCPUs (AMD EPYC 9755).", "r²SCAN single points in our DFT code, with a search for lower electronic states (96 atoms): 159 s on 8 vCPUs (AMD EPYC 9755).", "the phases, bands and saddle relaxed again in PBEsol, in our DFT code, with steps from PET-MAD (96 atoms): 391 s on 8 vCPUs (AMD EPYC 9755).", "PBEsol single points in our DFT code, with a search for lower electronic states (96 atoms): 94 s on 8 vCPUs (AMD EPYC 9755).", "the phases, bands and saddle relaxed again in LDA, in our DFT code, with steps from PET-MAD (96 atoms): 363 s on 8 vCPUs (AMD EPYC 9755).", "LDA single points in our DFT code, with a search for lower electronic states (96 atoms): 86 s on 8 vCPUs (AMD EPYC 9755).", "HSE06 single points in our DFT code, with a search for lower electronic states (96 atoms): 40 s on one H100.", "r²SCAN+rVV10 single points in our DFT code, with a search for lower electronic states and Berry phases (96 atoms): 244 s on 8 vCPUs (AMD EPYC 9755).", "r²SCAN single points in our DFT code, with a search for lower electronic states and Berry phases (96 atoms): 212 s on 8 vCPUs (AMD EPYC 9755).", "PBEsol single points in our DFT code, with a search for lower electronic states and Berry phases (96 atoms): 156 s on 8 vCPUs (AMD EPYC 9755).", "LDA single points in our DFT code, with a search for lower electronic states and Berry phases (96 atoms): 126 s on 8 vCPUs (AMD EPYC 9755)."]}